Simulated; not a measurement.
{"formula": "FrBH4", "space_group": "F-43m", "property": "electric field gradients and quadrupole couplings", "method": {"name": "r²SCAN", "program": "dft", "known_error": "In our tests on 74 crystals, 83 quadrupole couplings of various elements lay typically 10% from the measured ones, and within 25% four times in five, though small ones can be far off."}, "notes": ["The gradients are for atoms at rest. Vzz is the tensor's principal value of largest size. A coupling is the size of eQVzz/h, for the isotope's tabulated quadrupole moment Q (Stone, IAEA, INDC(NDS)-0833, 2021).", "Our tests had no ²H.", "The values leave out spin–orbit coupling.", "The remaining notes are on the crystal's structure and ground state.", "Nearly all the compounds of Fr from which the hull is built are copies of like elements' compounds, so a missing competing phase is likelier than usual.", "The gap in r²SCAN is typically 20 to 30% too narrow, by our tests.", "With spin–orbit coupling a gap in r²SCAN is usually too narrow, so it needn't be nearer the real one than the gap without."], "values": {"sites": {"Fr": {"Vzz_1e21_V_per_m2": 0.0}, "B": {"Vzz_1e21_V_per_m2": 0.0}, "H": {"Vzz_1e21_V_per_m2": 1.79, "asymmetry": 0.0, "Vzz_axis": "along ⟨111⟩ (towards a neighbouring B)", "isotope": "2H", "quadrupole_coupling_size_MHz": 0.124, "highest_NQR_line_MHz": 0.093}}}, "structure": {"cell": {"a": 7.502}, "sites": [["Fr", "4a", 0, 0, 0], ["B", "4b", 0.5, 0.5, 0.5], ["H", "16e", 0.4056, 0.4056, 0.4056]], "relaxed_in": "r²SCAN", "starting_structure": "a guess, made by putting other elements into another crystal's structure, with its cell estimated from like compounds, by learned potentials and a fit to DFT's volumes"}, "ground_state": {"method": "r²SCAN", "program": "dft", "energy_above_hull_meV_per_atom": 0, "magnetic_order": "none"}, "notes_on_the_results": {"notes": ["Among the atoms of H, Vzz lies along 4 different directions."]}, "run_times": {"this_property": ["r²SCAN single point with electric field gradients (6 atoms, 7×7×7 k-mesh): 4 s on 4 vCPUs (Intel Xeon)."]}}